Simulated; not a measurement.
{"formula": "La2Cu2Zn3", "space_group": "C2/m", "property": "optical response and colour of a metal", "method": {"name": "r²SCAN", "program": "dft", "known_error": "In our tests on 21 metals, its reflectance near 633 nm missed the measured one by 4 percentage points in the median, but by 19 to 28 in copper, TiN and AuAl₂, and in an earlier test by 38 in VN."}, "notes": ["The spectrum is that of independent particles, without local fields or spin–orbit coupling. The free electrons' damping isn't calculated, but taken as 0.1 eV. The transitions between bands are smeared by 0.1 eV, and their lifetimes, which would smooth peaks and dips, are left out.", "A reflectance is a flat surface's at normal incidence, and the colour is that of its mirror reflection in daylight. They and ε are means over polarisations. The film is free-standing and has that mean ε, and the sunlight is AM1.5G. The sphere is far smaller than the wavelength, and a value for a range is a mean over photon energy.", "r²SCAN puts the filled d bands of Cu too high, so any transitions from them begin too low, in a true metal by some tenths of an eV. r²SCAN misplaces the f levels of La, so the transitions from or to them are unreliable.", "The lowest plasmon is taken as the first energy at which ε₁ rises through zero with an ε₂ under 2, or under 5 if that zero is sharp. The strongest peak of energy loss can lie far higher. Over 8 eV ε₁ often grazes zero, so the plasmon can be many eV wide, and another zero could have counted. Its energy hasn't been tested against measurement."], "structure": {"cell": {"a": 10.591, "b": 4.213, "c": 7.086, "beta": 118.95}, "sites": [["La", "4i", 0.3598, 0, 0.2313], ["Cu", "4i", 0.368, 0, 0.7962], ["Zn", "2a", 0, 0, 0], ["Zn", "4i", 0.1421, 0, 0.4274]], "relaxed_in": "r²SCAN", "starting_structure": "a calculated one from the Alexandria database"}, "values": {"unscreened_plasma_energy_of_free_electrons_eV": 3.81, "least_unscreened_plasma_energy_over_polarisations_eV": 3.07, "polarisation_of_plasmon_and_onset": "in the direction in which the crystal conducts best", "lowest_plasmon_eV": 12.08, "interband_onset_eV": null, "reflectance_percent": {"450 nm": 63, "550 nm": 66, "633 nm": 64, "650 nm": 65}, "permittivity_at_633_nm": {"ε1": -9.4, "ε2": 22}, "interband_ε2": {"0.5 eV": 82, "0.75 eV": 62, "1 eV": 55, "1.25 eV": 40, "1.5 eV": 29, "2 eV": 21, "3 eV": 8.0, "5 eV": 6.5}, "plasmonic_quality_−ε1/ε2_at_633_nm": 0.44, "colour_CIELAB": {"L*": 85, "a*": -2, "b*": 2, "C*": 3}, "sunlight_absorbed_by_an_opaque_piece_percent": 33, "daylight_through_a_10_nm_film_percent": 22, "width_of_hyperbolic_range_eV": 0.0, "absorption_of_a_small_sphere_in_water_um2_per_um3": {"400 to 700 nm": 19, "700 to 1350 nm": 3.9}, "mean_interband_ε2_from_800_to_2500_nm": 52}, "ground_state": {"method": "r²SCAN", "program": "dft", "energy_above_hull_meV_per_atom": 36, "magnetic_order": "none"}, "notes_on_the_results": {"notes": ["The free electrons' plasma energy is 3.81 eV (4.5 along b, 3.7 at 27° from c and 3.1 at 55° from a). The plasmon is given for light polarised in the direction in which the crystal conducts best. That polarisation's ε₁ first rises through zero at 4.49 eV, but with an ε₂ of 5.4 that is too damped to count as a plasmon. The lowest zero that is sharp, or has little loss, is the plasmon at 12.08 eV.", "For light polarised in the direction in which the crystal conducts best, the ε₂ of the transitions between bands is already over 1 at 0.3 eV, the lowest energy that is looked at, so no onset is given. A clear window, in which it stays under 1 just above the plasmon, is looked for only where the plasmon lies under 5 eV.", "At 633 nm, depending on the polarisation, the reflectance runs from 62 to 67%, a contrast of 5 points.", "The absorption of a small sphere of it in water has no strong, clear peak between 0.5 and 5 eV, but rises to 78 μm² per μm³ by 5 eV. The sphere's plasmon needs ε₁ near −3.5 and a small ε₂.", "From 0.38 eV to 1.01 eV, ε₁ is negative for one polarisation and positive for another, and that is the widest of several such stretches. But to count as hyperbolic it has to be larger in size than ε₂ in both, and no such range is 0.05 eV wide. Within that stretch it comes nearest at 0.65 eV, where ε is −37 + 80i along b and 17 + 73i at 49° from c."]}, "run_times": {"this_property": ["r²SCAN single point with independent-particle optics (7 atoms, 450 k-points, 115 bands, k·p interpolation between the k-points): 2.3 min on 4 vCPUs (AMD EPYC)."]}}